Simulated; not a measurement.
{"formula": "Mg5TeSe4", "space_group": "I-4m2", "property": "second-order optical susceptibility", "method": {"name": "r²SCAN perturbation theory to third order, for the electrons at low frequency with the ions held, on the structure from r²SCAN+rVV10", "program": "The DFT code, with our own scripts for the figures over directions", "known_error": "In our tests on 17 crystals with gaps over 1.5 eV in r²SCAN, a main entry was typically 15% from the one measured with infrared light and at worst 3 times it, in NaNO₂, and small entries were far rougher."}, "notes": ["The response has local fields but no excitons, and keeps r²SCAN's own gap, which is about 2.6 eV on its k-mesh, though a mesh can miss the band edges.", "d is half of χ⁽²⁾, in Voigt's notation with x, y and z along a, b and c. Symmetry, and Kleinman's at low frequency, gives the entries that aren't listed, and all change sign in the inverted crystal.", "A powder's d is Kurtz and Perry's root mean square over orientations, which ignores phase matching. The largest d is a size, without its sign.", "The values leave out spin–orbit coupling.", "The remaining notes are on the crystal's structure and ground state.", "The gap in r²SCAN+rVV10 is typically 20 to 30% too narrow, by our tests."], "values": {"powder_d_pm_per_V": 3.73, "largest_d_with_pump_and_harmonic_polarised_alike_pm_per_V": 5.1, "light_polarised_for_that_d": "at θ = 55° from z and φ = 0° from x", "d_pm_per_V": {"d31": -4.42}, "refractive_indices_for_light_polarised": {"across c": 2.103, "along c": 2.104}, "miller_ratio_pm_per_V": 0.093}, "structure": {"cell": {"a": 4.274, "c": 29.988}, "sites": [["Mg", "2a", 0, 0, 0], ["Mg", "4e", 0, 0, 0.1925], ["Mg", "4e", 0, 0, 0.4041], ["Te", "2c", 0, 0.5, 0.25], ["Se", "4f", 0, 0.5, 0.048], ["Se", "4f", 0, 0.5, 0.6441]], "relaxed_in": "r²SCAN+rVV10", "starting_structure": "a calculated one, made by putting other elements into a structure from the Materials Project or the Crystallography Open Database and relaxing it with the learned potential PET-OMat"}, "ground_state": {"method": "r²SCAN+rVV10", "program": "dft", "energy_above_hull_meV_per_atom": 30, "magnetic_order": "none"}, "notes_on_the_results": {"notes": ["Miller's ratio is the powder's d over the cube of the mean linear susceptibility. The run bounds its own numerical error at 0.02 pm/V in an entry of d."]}, "run_times": {"this_property": ["r²SCAN DFPT Raman tensors and χ⁽²⁾ with their ground state (10 atoms, 49 k-points, 200-point k-mesh for the density and further k-points of its own for the field's response): 2.9 min on 16 vCPUs (AMD EPYC)."]}}